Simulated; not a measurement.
{"formula": "GdPd", "space_group": "Cmcm", "property": "relaxed structure and ground state", "method": {"name": "vdW-DF2", "program": "VASP 6.6.1", "in_general": "The crystal is relaxed with density functional theory in VASP, a plane-wave PAW code, using vdW-DF2, a nonlocal van der Waals functional, with spin. DFT starts from a learned potential's guess (PET-MAD or PET-OMat) where that lies near the starting structure, and from the starting structure too where the guess goes far. A few collinear magnetic orders are tried wherever a moment survives, and the relaxation keeps the starting symmetry unless such an order lowers it. All this is at 0 K, for perfectly ordered crystals, without zero-point energy, spin–orbit coupling or a Hubbard U. VASP gives the energies, forces and stresses, and our own optimiser moves the atoms and the cell, with the stress corrected for the finite cutoff."}, "structure": {"cell": {"a": 3.93, "b": 11.115, "c": 4.632}, "sites": [["Gd", "4c", 0, 0.1357, 0.25], ["Pd", "4c", 0, 0.4075, 0.25]], "relaxed_in": "vdW-DF2", "starting_structure": "a measured one from the Crystallography Open Database", "before_relaxation": {"space_group": "Cmcm", "cell": {"a": 3.736, "b": 10.55, "c": 4.548}, "sites": [["Gd", "4c", 0, 0.14, 0.25], ["Pd", "4c", 0, 0.415, 0.25]]}}, "values": {"volume_Å3_per_atom": 25.3, "density_g_per_cm3": 8.65, "formation_energy_eV_per_atom": -0.981, "band_gap_eV": 0.0, "magnetic_order": "antiferromagnetic", "net_spin_moment_μB_per_formula_unit": 0.0, "largest_atomic_spin_moment_μB": 6.92}, "measured": ["Measured at an unlisted temperature: a = 3.736 Å, b = 10.550 Å and c = 4.548 Å (Comptes Rendus Hebdomadaires des Seances de l'Academie des Sciences, Serie B 266, 1483, 1968; COD 1522695). The relaxed volume is 12.9% larger. In the measured cell, the relaxed fractional coordinates put every atom within 0.08 Å of its measured place."], "notes_on_the_results": {"notes": ["Relaxed GdPd: space group Cmcm, 4 atoms in the primitive cell, 25.30 Å³ per atom, 8.65 g/cm³", "Neighbours: Gd has 7 Pd (1 at 3.02, 4 at 3.08 and 2 at 3.21 Å) and 2 Gd at 3.80 Å. Pd has 7 Gd (1 at 3.02, 4 at 3.08 and 2 at 3.21 Å) and 2 Pd at 3.10 Å.", "Formation energy: −0.981 eV per atom, from hcp Gd (space group P6_3/mmc, antiferromagnetic in vdW-DF2, unlike the real metal) and fcc Pd (space group Fm-3m, ferromagnetic in vdW-DF2, unlike the real metal).", "Magnetism: undecided, since the lowest states are too close to rank with confidence. One has a net moment of 7.1 μB per formula unit, and the results here are for another, which is antiferromagnetic, with no net moment. Spins are opposed in all of the Gd–Gd pairs at 3.80 Å and in none at 3.93 Å. The spins form alternating (010) layers, 2.5 to 3.0 Å apart. The moments within atomic spheres, whose radii are about 0.4 of each atom's shortest bond and so grow with it, are Gd ±6.92 μB.", "This is the lowest state found from nine collinear starts. On the structure relaxed from parallel spins, rougher runs with fewer k-points give the states these energies in meV per Gd, by the share of Gd–Gd pairs that are opposed: all at 3.80 Å, all at 3.93 Å and half at 3.96 Å, −5.0; this order (all at 3.80 Å, none at 3.93 Å and all at 3.96 Å), −5.0; half at 3.80 Å, all at 3.93 Å and half at 3.96 Å, −1.9; none at 3.80 Å, none at 3.93 Å and all at 3.96 Å, −1.8; parallel, 0. With each relaxed and with the full k-points, this state lies 1.0 meV per Gd below parallel spins. The list leaves out further states, from +0.5 up.", "Band gap (vdW-DF2): none, so it is a metal. The density of states at the Fermi level, averaged over about 0.1 eV, is 1.07 per eV per atom."]}, "run_times": {"this_calculation": ["VASP, vdW-DF2 single point, 12 runs (spin-polarised, light settings): from 48 s (4 atoms, 48 k-points) to 5.7 min (8 atoms, 144 k-points) on 16 vCPUs, summing to 36 min.", "The learned potential PET-OMat, finite-difference Hessian to precondition DFT's relaxation, 3 runs (4 atoms): 9 to 11 s each on 4 vCPUs (Intel Xeon), summing to 30 s.", "VASP, vdW-DF2 relaxation, 3 runs (4 atoms, spin-polarised, 4 steps): from 5.8 min (200 k-points) to 16 min (1,050 k-points) on 16 vCPUs, summing to 31 min.", "VASP, vdW-DF2 single point with band energies (4 atoms, 1,050 k-points, bands at 214 k-points, spin-polarised): 6.2 min on 16 vCPUs (AMD EPYC).", "Together these used 20 vCPU-hours."]}}